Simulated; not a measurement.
{"material": "amorphous SiO₂/largely crystalline HfO₂ with an oxide layer of 50% Dy and 50% Y", "family": "dipole layers between amorphous silica and largely crystalline hafnia", "design": {"dopant": "Dy", "codopant": "Y", "share": 50}, "added_cations_1e14_per_cm2": {"Dy": 3.63, "Y": 3.63}, "method": "Learned potentials made this structure. NEP89 quenched the two films, and PET-MAD relaxed them, and then, with every mass set to 25 u, melted the middle of the stack at 5000 K, held it at 3200 K for 4.5 ps, cooled it to 1400 K in 9 ps and then to 100 K, and relaxed it. r²SCAN in our DFT code at 500 eV (PAW, Γ point, dipole correction) then relaxed it for up to 12 steps, towards 0.12 eV/Å. Atoms tagged 0 stayed where the potentials put them, and those tagged 2 moved as one body. The undoped stacks' and crystalline oxides' values were calculated beforehand in our DFT code, with the same PAW files. A threshold shift is the vacuum step of a blank, which is the same stack with a layer of HfO₂, less this stack's. The learned potential is poor for open 4f shells, so it melted Y in place of Dy, and only the DFT relaxation tells the two apart. There Dy is trivalent, with its 4f electrons held in the core, so their levels are left out of the gap.", "check_against_measurements": "This method missed its check: for six elements, differences between mean shifts were 0.32 V off, where 0.25 was allowed and predicting no change gives 0.44. That supports a large change's direction, and not its size. The other quantities are unchecked. Measured with Dy alone, in other stacks: about −0.25 V from a 1 nm cap, of which an unknown share reached the interface (Van Elshocht et al., Journal of Vacuum Science and Technology B 27, 209, 2009). Measured with Y alone, in other stacks: −0.14 V for 0.1 nm of its oxide, and −0.22 V for 0.7 nm (Zheng et al., IEEE Transactions on Electron Devices, 2022).", "limits": "There is no silicon channel, gate metal or fixed charge, and the layer was put at the interface by hand. The potentials have no explicit long-range electrostatics. PET-MAD's energies favour large dipoles more than r²SCAN's do, so it probably exaggerates differences between layers. The slab's free faces can set its gap. The melt's height is fixed by an assumed volume for each oxide, which the added thickness mostly repeats.", "note": "This is one small glass. Its step scatters from glass to glass by 0.6 to 1.2 V, depending on the layer, so only the mean of many is a prediction. A state's shares are as our DFT code divides it among the atoms, and another division would give other shares.", "caution": "Some of these results are doubtful; see the notes after them.", "zero_of_the_shifts": "The blank only adds HfO₂ to HfO₂, which should shift nothing, yet its vacuum step lies 0.26 ± 0.05 V from that of the stack with no layer, for an unknown cause. So the zero of these shifts is unsure by about that much, and those from the blank were mostly more negative than the measured ones.", "threshold_shift_of_all_cells_V": {"mean": -0.301, "standard_error": 0.07, "cells": 128, "mean_from_the_stack_with_no_layer": -0.036}, "r2SCAN": {"vacuum_step_hafnia_less_silica_eV": -0.621, "slab_gap_eV": 4.53, "highest_filled_state_shares": {"O": 0.95, "Si": 0.0, "Hf": 0.04, "Dy": 0.0, "Y": 0.0}, "lowest_empty_state_shares": {"O": 0.39, "Si": 0.0, "Hf": 0.61, "Dy": 0.0, "Y": 0.0}, "threshold_shift_V": -0.33, "largest_force_left_eV_per_angstrom": 0.061, "dopants": {"Dy": {"effective_coordination_number": 5.34, "oxygen_bond_angstrom": 2.268, "share_of_its_oxygens_on_Si": 0.41, "share_of_its_oxygens_on_Hf": 0.59}, "Y": {"effective_coordination_number": 5.34, "oxygen_bond_angstrom": 2.293, "share_of_its_oxygens_on_Si": 0.4, "share_of_its_oxygens_on_Hf": 0.6}}, "Si_O_Si_bridges": 41, "oxygens_on_one_Si": 14, "O_O_bonds": 0}, "structure_from_the_learned_potentials": {"cell_angstrom": [10.5, 10.5, 29.0], "elements": "O O O O Si O O Si O O O Si O O Si O O Si O O O O O O O O O O Si O Si O Si O O Si O Si O O O O Si O Si O O Si O O Si Si Si O O Si O O O O O Si Si O Si Si O Si Si Si O O O O O O O O O O Hf Hf Hf Hf Hf O Hf O O Hf Hf O O O O O O O O Hf O O O Hf Hf O Hf O O Hf Hf O Hf O O Hf O O O O O O Hf O O Hf Hf Hf O O Hf Hf Hf O Hf O O O O O O O O O Dy O O Dy Y O O O O Dy O O O Y O O Dy Y O Y", "tags": "01000010101100001000110010110110011101110110101010101000111111100011011021212121222121112212122222112212122111122221211112211211211122221111122111111111111111111111", "positions_angstrom": [[1.927, 1.31, 7.645], [8.037, 9.251, 12.282], [3.949, 4.829, 5.874], [0.362, 1.265, 5.524], [1.901, 1.433, 6.012], [4.692, 8.739, 5.39], [1.102, 0.062, 18.007], [2.369, 4.428, 6.004], [0.807, 4.059, 11.872], [0.579, 6.617, 7.448], [0.022, 8.882, 11.772], [3.113, 5.972, 13.705], [9.398, 4.539, 7.225], [5.057, 4.369, 8.075], [8.849, 8.543, 6.07], [2.846, 0.21, 5.498], [9.188, 1.028, 11.565], [0.757, 1.27, 8.762], [10.086, 7.746, 5.348], [2.122, 8.178, 5.869], [10.03, 2.259, 16.139], [8.037, 3.696, 15.372], [7.41, 8.107, 5.437], [7.438, 3.297, 8.45], [5.593, 4.695, 10.559], [5.612, 6.641, 6.684], [4.798, 8.458, 10.0], [2.408, 8.663, 10.834], [5.364, 5.053, 6.644], [9.069, 7.093, 13.188], [4.127, 4.467, 11.356], [6.166, 9.104, 7.508], [8.04, 3.655, 6.973], [2.883, 4.48, 10.24], [0.295, 5.129, 9.561], [9.11, 8.481, 9.188], [9.86, 1.13, 7.957], [8.9, 2.335, 14.97], [3.918, 5.795, 12.302], [0.892, 2.63, 9.725], [2.357, 2.89, 5.45], [8.344, 9.819, 9.716], [6.395, 3.918, 15.479], [6.804, 4.389, 6.163], [1.312, 4.124, 10.345], [1.598, 4.3, 7.46], [3.974, 0.302, 11.064], [5.981, 8.136, 6.2], [6.578, 0.679, 11.272], [1.528, 5.65, 5.249], [5.282, 0.957, 10.352], [9.491, 1.085, 6.37], [5.96, 3.729, 9.246], [8.904, 10.156, 5.918], [3.611, 9.394, 7.696], [0.962, 7.053, 5.931], [8.318, 8.159, 16.663], [0.237, 8.576, 9.199], [8.774, 7.418, 10.416], [1.027, 0.284, 10.067], [4.274, 8.844, 12.714], [8.046, 0.032, 11.178], [3.896, 9.16, 11.211], [8.875, 8.168, 7.644], [4.966, 9.235, 8.587], [0.256, 5.11, 7.963], [1.875, 1.533, 13.841], [9.106, 8.029, 11.906], [3.306, 9.262, 6.096], [0.96, 9.197, 10.48], [5.413, 0.23, 8.953], [8.444, 2.309, 6.15], [2.738, 6.426, 23.689], [2.734, 10.398, 20.048], [2.734, 1.177, 23.692], [3.02, 4.584, 14.553], [6.236, 8.866, 23.747], [4.42, 0.003, 17.866], [4.483, 1.216, 21.737], [2.568, 9.259, 15.982], [9.736, 5.055, 22.217], [4.486, 2.47, 23.321], [0.987, 7.718, 23.319], [3.603, 2.666, 14.241], [7.985, 7.719, 23.319], [6.024, 9.084, 15.429], [1.034, 6.58, 19.524], [9.763, 0.392, 19.986], [7.985, 1.219, 21.736], [0.986, 2.468, 23.32], [1.137, 1.297, 19.602], [2.736, 8.867, 23.751], [3.715, 7.092, 14.746], [0.988, 3.94, 21.931], [0.982, 1.218, 21.735], [2.736, 3.618, 23.749], [9.735, 6.423, 23.689], [7.983, 6.468, 21.734], [2.656, 5.251, 20.064], [2.799, 9.111, 18.153], [6.234, 6.425, 23.689], [9.736, 3.614, 23.742], [0.995, 7.961, 17.843], [2.738, 10.305, 22.222], [9.615, 9.31, 17.734], [6.236, 1.176, 23.692], [6.236, 5.055, 22.218], [5.993, 2.32, 19.501], [9.81, 5.437, 19.992], [8.026, 6.664, 19.648], [4.553, 0.936, 19.649], [7.986, 9.192, 21.931], [6.236, 10.305, 22.222], [9.736, 8.863, 23.742], [6.236, 3.617, 23.746], [7.875, 1.171, 19.55], [4.484, 6.466, 21.732], [7.841, 5.506, 17.983], [6.236, 7.486, 19.078], [3.073, 2.353, 19.454], [6.261, 5.226, 20.173], [4.486, 3.94, 21.932], [4.486, 7.717, 23.319], [7.993, 0.128, 17.846], [6.068, 2.99, 16.831], [7.986, 2.47, 23.32], [4.142, 9.148, 14.675], [6.5, 4.0, 18.571], [4.486, 9.19, 21.932], [1.419, 5.392, 17.831], [2.711, 3.773, 18.098], [4.388, 6.506, 19.498], [9.738, 10.305, 22.22], [0.99, 9.191, 21.933], [2.736, 5.054, 22.219], [7.985, 3.941, 21.93], [6.282, 10.428, 20.16], [1.547, 6.451, 13.636], [8.305, 2.959, 18.723], [9.445, 8.008, 19.342], [4.531, 4.846, 18.236], [9.736, 1.173, 23.692], [0.985, 6.466, 21.735], [4.333, 0.686, 14.851], [0.502, 1.894, 12.183], [10.167, 9.786, 15.771], [0.786, 2.941, 18.576], [1.644, 6.807, 16.035], [9.784, 4.191, 17.452], [4.032, 7.53, 17.629], [7.936, 0.997, 14.925], [2.744, 7.782, 19.762], [5.596, 3.086, 14.383], [6.241, 7.25, 16.838], [5.2, 2.459, 9.861], [2.804, 2.66, 16.416], [9.661, 2.859, 13.633], [6.009, 0.808, 16.28], [6.14, 5.464, 15.686], [3.866, 3.156, 12.273], [1.328, 0.886, 15.902], [8.38, 9.223, 14.756], [10.403, 5.5, 15.695], [10.235, 5.194, 13.638]]}, "structure_after_r2SCAN": {"cell_angstrom": [10.5, 10.5, 29.0], "elements": "O O O O Si O O Si O O O Si O O Si O O Si O O O O O O O O O O Si O Si O Si O O Si O Si O O O O Si O Si O O Si O O Si Si Si O O Si O O O O O Si Si O Si Si O Si Si Si O O O O O O O O O O Hf Hf Hf Hf Hf O Hf O O Hf Hf O O O O O O O O Hf O O O Hf Hf O Hf O O Hf Hf O Hf O O Hf O O O O O O Hf O O Hf Hf Hf O O Hf Hf Hf O Hf O O O O O O O O O Dy O O Dy Y O O O O Dy O O O Y O O Dy Y O Y", "tags": "01000010101100001000110010110110011101110110101010101000111111100011011021212121222121112212122222112212122111122221211112211211211122221111122111111111111111111111", "positions_angstrom": [[1.927, 1.31, 7.645], [8.131, 9.236, 12.252], [3.949, 4.829, 5.874], [0.362, 1.265, 5.524], [1.901, 1.433, 6.012], [4.692, 8.739, 5.39], [1.432, -0.144, 17.885], [2.369, 4.428, 6.004], [0.929, 4.008, 11.842], [0.579, 6.617, 7.448], [0.096, 8.841, 11.73], [3.235, 5.821, 13.638], [9.398, 4.539, 7.225], [5.057, 4.369, 8.075], [8.849, 8.543, 6.07], [2.846, 0.21, 5.498], [9.337, 1.001, 11.514], [0.757, 1.27, 8.762], [10.086, 7.746, 5.348], [2.122, 8.178, 5.869], [10.278, 2.082, 16.056], [8.272, 3.544, 15.181], [7.41, 8.107, 5.437], [7.438, 3.297, 8.45], [5.671, 4.642, 10.536], [5.612, 6.641, 6.684], [4.835, 8.406, 9.966], [2.469, 8.664, 10.82], [5.364, 5.053, 6.644], [9.19, 7.066, 13.161], [4.186, 4.383, 11.283], [6.166, 9.104, 7.508], [8.04, 3.655, 6.973], [2.945, 4.432, 10.159], [0.33, 5.119, 9.559], [9.152, 8.489, 9.178], [9.86, 1.13, 7.957], [9.152, 2.172, 14.884], [3.996, 5.704, 12.218], [0.912, 2.625, 9.694], [2.357, 2.89, 5.45], [8.39, 9.822, 9.702], [6.631, 3.76, 15.279], [6.804, 4.389, 6.163], [1.372, 4.108, 10.308], [1.598, 4.3, 7.46], [4.082, 0.244, 11.117], [5.981, 8.136, 6.2], [6.691, 0.727, 11.248], [1.528, 5.65, 5.249], [5.351, 0.946, 10.376], [9.491, 1.085, 6.37], [5.973, 3.696, 9.22], [8.904, 10.156, 5.918], [3.611, 9.394, 7.696], [0.962, 7.053, 5.931], [8.621, 7.963, 16.611], [0.282, 8.589, 9.155], [8.83, 7.4, 10.382], [1.099, 0.268, 10.031], [4.399, 8.7, 12.667], [8.15, 0.041, 11.176], [3.975, 9.1, 11.204], [8.875, 8.168, 7.644], [4.966, 9.235, 8.587], [0.256, 5.11, 7.963], [2.1, 1.367, 13.739], [9.176, 7.999, 11.873], [3.306, 9.262, 6.096], [1.024, 9.18, 10.442], [5.44, 0.207, 8.978], [8.444, 2.309, 6.15], [3.079, 6.135, 23.535], [3.064, 10.13, 19.901], [3.075, 0.886, 23.538], [3.172, 4.422, 14.466], [6.577, 8.575, 23.593], [4.729, -0.242, 17.719], [4.824, 0.925, 21.583], [2.815, 9.078, 15.898], [10.078, 4.764, 22.063], [4.827, 2.179, 23.167], [1.328, 7.427, 23.165], [3.805, 2.507, 14.156], [8.326, 7.428, 23.165], [6.294, 8.889, 15.35], [1.366, 6.324, 19.399], [10.089, 0.109, 19.789], [8.326, 0.928, 21.582], [1.327, 2.177, 23.166], [1.483, 1.068, 19.467], [3.078, 8.576, 23.597], [3.871, 6.922, 14.669], [1.329, 3.649, 21.777], [1.323, 0.927, 21.581], [3.077, 3.327, 23.595], [10.076, 6.132, 23.535], [8.324, 6.178, 21.58], [2.982, 4.973, 19.914], [3.108, 8.878, 18.043], [6.575, 6.134, 23.535], [10.077, 3.323, 23.588], [1.287, 7.756, 17.776], [3.079, 10.014, 22.068], [9.926, 9.112, 17.688], [6.577, 0.886, 23.538], [6.577, 4.764, 22.064], [6.297, 2.033, 19.231], [10.141, 5.164, 19.803], [8.346, 6.399, 19.506], [4.886, 0.663, 19.506], [8.327, 8.901, 21.777], [6.577, 10.014, 22.067], [10.078, 8.572, 23.588], [6.578, 3.326, 23.592], [8.192, 0.937, 19.4], [4.825, 6.176, 21.578], [8.129, 5.284, 17.81], [6.554, 7.228, 18.976], [3.41, 2.086, 19.284], [6.605, 4.935, 20.019], [4.827, 3.649, 21.778], [4.827, 7.426, 23.165], [8.294, -0.071, 17.698], [6.332, 2.819, 16.624], [8.327, 2.179, 23.166], [4.394, 8.959, 14.628], [6.813, 3.76, 18.386], [4.827, 8.899, 21.778], [1.751, 5.178, 17.69], [3.032, 3.554, 17.98], [4.716, 6.266, 19.359], [10.079, 10.014, 22.065], [1.331, 8.9, 21.779], [3.077, 4.764, 22.065], [8.326, 3.65, 21.776], [6.618, 10.171, 20.009], [1.669, 6.303, 13.594], [8.615, 2.742, 18.602], [9.74, 7.766, 19.253], [4.85, 4.631, 18.089], [10.077, 0.882, 23.538], [1.326, 6.175, 21.581], [4.584, 0.501, 14.763], [0.724, 1.815, 12.107], [10.453, 9.594, 15.706], [1.121, 2.724, 18.472], [1.853, 6.627, 15.944], [10.101, 3.991, 17.397], [4.366, 7.334, 17.513], [8.195, 0.838, 14.828], [3.07, 7.519, 19.648], [5.798, 2.963, 14.177], [6.56, 7.033, 16.726], [5.198, 2.422, 9.805], [3.093, 2.464, 16.28], [9.937, 2.71, 13.571], [6.264, 0.617, 16.181], [6.385, 5.308, 15.487], [3.939, 3.051, 12.164], [1.58, 0.678, 15.792], [8.642, 9.054, 14.73], [10.592, 5.354, 15.65], [10.325, 5.076, 13.612]]}, "notes_on_the_results": {"known_limit": "Where our DFT code holds a lanthanide's 4f shell in the core, it uses pslibrary's PAW files with an added f projector. That projector was set by agreement with VASP, so a repeat in VASP isn't wholly independent. "}, "run_times": ["melt and quench of 2 cells with the learned potential PET-MAD, 64 runs (164 atoms): 2,441 to 5,552 s each on 4 vCPUs (AMD EPYC, Intel Xeon).", "r²SCAN relaxation in our DFT code, 128 runs (164 atoms): 108 to 2,228 s each on 16 vCPUs (AMD EPYC, Intel Xeon).", "HSE06 single point in our DFT code, 4 runs (164 atoms): 458 to 1,429 s each on 16 vCPUs (AMD EPYC, Intel Xeon)."]}